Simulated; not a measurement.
{"formula": "BaNi9As5", "space_group": "P6_3/mmc", "property": "dilute substitutional solute", "of": {"solute": "Sn"}, "method": {"name": "r²SCAN supercell, relaxed in a fixed cell and corrected for its strain", "program": "dft", "known_error": "In pure non-magnetic metals, plain r²SCAN missed 22 measured heats of solution by 0.13 eV on average and up to 0.5, 32 changes of volume by 0.6 Å³ and up to 3.8, with transition metals' the worst, and 18 bindings with a vacancy by 0.07 eV and up to 0.2, and all three heats at saturation were 0.3 to 0.7 eV too high; no compound was checked."}, "notes": ["One atom of Sn took the place of one of As or Ba or Ni in a supercell of 90 atoms that repeats every 11.2 Å, and the atoms were relaxed in the fixed cell. Each of five unlike sites was calculated.", "An element's sites are numbered in the order in which the structure lists them."], "caution": "Some of these results are doubtful; see the notes after them.", "structure": {"cell": {"a": 6.7, "c": 11.204}, "sites": [["Ba", "2a", 0, 0, 0], ["Ni", "6h", 0.2089, 0.4178, 0.25], ["Ni", "12k", 0.4645, 0.929, 0.6069], ["As", "4f", "1/3", "2/3", 0.0603], ["As", "6h", 0.8272, 0.6544, 0.25]], "relaxed_in": "r²SCAN", "starting_structure": "a calculated one from the Materials Project"}, "values": {"replaces": "As", "site": ["As", "4f", "1/3", "2/3", 0.0603], "heat_of_solution_from_its_element_eV": -0.46, "chemical_potential_of_the_replaced_atom_for_that_heat_from_its_element_eV": -1.15, "heat_of_solution_at_saturation_eV": 0.08, "change_of_volume_Å3_per_solute_atom": 9.1}, "ground_state": {"method": "r²SCAN", "program": "dft", "energy_above_hull_meV_per_atom": 0, "magnetic_order": "none"}, "notes_on_the_results": {"notes": ["Its heat of solution on As1 is −0.46 eV, counted from grey Sn (space group Fd-3m), so dissolving it gives off heat. That is for the growth of the host that favours the solute most, with a chemical potential, counted from the element at 0 K, of −1.15 eV for As, in equilibrium with elemental Ni and solid Ba₅As₄ (structure by analogy). The heat would be 0.11 eV on As2, 0.39 eV on Ba, 1.44 eV on Ni2 and 2.51 eV on Ni1, in the growth that favours each. So those differences needn't be site preferences. The Sn prefers the site of As1 to that of Ni2 by 2.30 eV where the host is grown poorest in As, the site of As1 to that of Ba by 0.40 eV where it is poorest in Ba, and the site of As1 to that of Ba by 0.93 eV where it is poorest in Ni. At saturation the heat on As1 is 0.08 eV, with chemical potentials, counted from the elements at 0 K, of −0.54 eV for Sn and −1.15 eV for As, in equilibrium with elemental Ni, solid Ni₃Sn₂ from the Materials Project and solid Ba₅As₄ (structure by analogy). That heat depends on how stable solid Ba₅As₄ really is, for which only a predicted structure was used. The higher the heat at saturation, the less dissolves. r²SCAN puts grey tin about 0.1 eV too low beside the metal, which raises a heat that is counted from it.", "With the Sn on As1, relaxing moves the nearest atoms: 9 Ni by 0.10 Å outwards on average. The Sn stays on the site, and as nearest neighbours has 9 Ni at 2.52 to 2.62 Å. By the cell's stress and the host's bulk modulus, each atom of Sn would swell the crystal by 9.1 Å³, or 63% of a mean atom's volume. For the fixed cell's strain, 0.02 eV has been taken off its energy there. For a large misfit, larger cells changed the heats by up to 0.2 eV in our three tests, and may change them by more. This state has no moments, and no run started with one on the solute.", "On As2 the Sn would change the volume by +7.7 Å³, and has 6 Ni at 2.38 to 2.50 Å. On Ba it would change the volume by −0.4 Å³, ends 0.96 Å off the site, and has 5 Ni at 2.79 to 3.08 Å and 4 As at 3.06 to 3.23 Å. On Ni2 it would change the volume by +14.8 Å³, and has 5 Ni at 2.46 to 2.66 Å and 4 As at 2.68 to 2.77 Å. On Ni1 it would change the volume by +18.5 Å³, and has 6 Ni at 2.53 to 2.63 Å and 4 As at 2.53 to 2.79 Å.", "No site between the atoms was calculated. Each cell was relaxed again after the Sn had been pushed 0.3 Å off its place, so that no symmetry could hold it. That lowered the cell's energy by 0.53 eV for the lone Sn on Ba, and the results above are for that form. A lower form may still have been missed. Zero-point motion and the entropy of vibrations are left out."]}, "run_times": {"this_property": ["Choice of a supercell: 1 s on 16 vCPUs (Intel Xeon).", "r²SCAN single point, 15 runs: from 36 s (30 atoms, 375 k-points) to 12 min (90 atoms, 5×5×5 k-mesh) on 16 vCPUs, summing to 75 min.", "r²SCAN relaxation in a fixed cell, 16 runs (90 atoms, 3×3×3 k-mesh): from 70 s (4 steps) to 9.7 min (6 steps) on 16 vCPUs (Intel Xeon), summing to 77 min.", "Together these used 41 vCPU-hours.", "Its runs, timed or not, include those on the perfect crystal, but not any shared ones behind its elements' energies and its competing phases."]}}